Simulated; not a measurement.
{"fragment": "AlI3", "formula": "AlI3", "covered_by": "Me-amd*, 5 in the cell, or 2.8 a nm²", "abbreviations": {"Me-amd": "N,N'-dimethylacetamidinate, C4H9N2"}, "face": "RhAl(110)", "about": "Part of a network of reactions for the thermal atomic layer deposition of RhAl on itself. The slab was cut from the crystal at rev-vdW-DF2's lattice (a = 2.990 Å), and is 6.4 Å thick, with its lowest 50% of atoms held and Al and Rh outermost. In rev-vdW-DF2 it had the lowest surface energy of 8 endings of 5 low-index faces that aren't polar, each in its smallest cell, at chemical potentials midway between those of the film's equilibria with its two neighbouring solids. In rev-vdW-DF2's tests of this slab with Cl, CO and an adatom, a finer k-mesh than the energies' moved an energy of adsorption by up to 0.04 eV (2.3%), a wider cell (where the site was the same) by 0.009 eV (0.5%), and more held layers by 0.06 eV (3.7%), where the percentages are of those energies' mean size.", "method": "Plane-wave PAW DFT in our DFT code. rev-vdW-DF2 made the structures and vibrations, from starts that learned potentials proposed, and r²SCAN+rVV10, optB88-vdW and RPBE are single points on those structures. optB88-vdW is close kin to rev-vdW-DF2, so their agreement shows little. RPBE has no dispersion, so it binds large fragments too weakly, to the slab and to each other. A star marks what is adsorbed. Energies are electronic, with no zero-point energy unless they say so. PET-MAD ran with D3 dispersion. The slab is Al56Rh56, with its lowest 56 atoms held, in a cell of 1.77 nm² by 27.5 Å, with a dipole correction. Its k-mesh is 2×2 shifted for structures and 2×2 shifted for energies, which are extrapolated from a Gaussian smearing of 0.2 eV. Each energy had a search for lower electronic states. rev-vdW-DF2's also tested for a magnet, and the other methods have spin only where it found one. In a bond or a structure the slab's atoms are marked (s) and the layer's (l), and z is from the slab's highest atom under the layer alone. Atoms count as bonded within 1.22 times the sum of their covalent radii plus 0.1 Å, and hollows of different stacking aren't told apart. Wavenumbers are with the slab held still, so by the reduced mass the stretch of a bond to one of its atoms is too low, by up to about half where that atom is much the lighter. The layer is held still too, so the stretch of a heavy atom's bond to one of its light atoms can be several times too low. The layer's copies are spectators, and whatever the equation names is added to them. Every structure has that same count, which stay whole on the slab but are arranged anew, and its energy is taken against the layer alone, as its own search arranged it, which needn't be the lowest way. What is added can squeeze the spectators into the rest of a small cell, which can cost more than on a wide face at this coverage. Only a metal atom that is added, bare or in a complex, may bond to spectators, and not if one of its ligands is their like. Any other bond to one counts as another species, and so as another step. Whether such a layer would form, or last at a process's temperature, isn't tested here.", "the_layer_alone_in_rev-vdW-DF2": {"copies_by_their_bonds": {"N to 1 Al; N to 1 Rh": 4, "N to 1 Al; N to 1 Al and 1 Rh": 1}}, "known_errors": ["Against 9 binding energies of H, O and small molecules on Ru, Rh and Ir, derived from measurements, the mean absolute error was 0.33 eV (29% of the mean size) in rev-vdW-DF2, 0.49 (43%) in r²SCAN+rVV10, 0.33 (29%) in optB88-vdW and 0.29 (25%) in RPBE. In rev-vdW-DF2, all of them were too strong. RPBE's error is mostly that of NH₃ and two alkanes, which it binds too weakly or not at all. In rev-vdW-DF2, 7 differences between them of over 0.2 eV (0.61 on average) were 25% off, and 100% had the right sign. So rev-vdW-DF2 missed our pass mark (0.2 eV and 25%, with differences under 50% off and 85% right in sign). Trends between faces are barely tested. No measured case had a halogen, a precursor or a large ligand, or was on Mo or a compound.", "In all 26 whole reactions that were checked against tabulated enthalpies (of metal halides, carbonyls and RuO₄), all four methods put the way from the gaseous precursor to the film too far uphill, by a mean 1.6 to 1.9 eV a molecule (47% to 57% of the mean size). Their spread doesn't show this error, and how it's shared among the steps is unknown.", "That check is of clean faces. Among spectators only two values were checked, water's binding among O on Ru and CO's barrier to burning among O on Rh (with 0.44 of a layer, against the measured 0.5), and the mean absolute error was 0.18 eV (20% of the mean size) in rev-vdW-DF2, 0.33 (37%) in r²SCAN+rVV10, 0.18 (21%) in optB88-vdW and 0.27 (30%) in RPBE. These are too few for a pass.", "A lower arrangement may exist. A fragment that is no step's reactant has seldom had such a start.", "Of 161 random states and tops on covered faces, a search twice as long from another seed found one lower by over 0.1 eV for 29 (18%), by 1.12 eV at most, and only a higher one for 25. It found one for 1 of the 2 that had none.", "In 14 random cases with no spin in the narrower cells, VASP's r²SCAN+rVV10 gave the saddles' heights over their two ends within 0.008 eV of this program's on average (1.0% of their mean size), and 0.04 eV at worst."], "search": "The learned potential PET-MAD relaxed 56 starts, and then 32 changes to the lowest. The starts brought the free molecule down onto the layer or into a hole in it, or took its poses from the clean face, so a lower form may lie behind a barrier. Some were set aside, as it broke up (9 starts). Another learned potential relaxed the lowest again. DFT relaxed 5 of the proposed structures.", "reaction": "AlI3(g) → AlI3*", "its_energy_eV": {"covered": {"rev-vdW-DF2": -2.55, "r²SCAN+rVV10": -3.0, "optB88-vdW": -2.61, "RPBE": 0.46, "range": "3.46 eV, 161% of their mean size (0.45 eV without RPBE)", "signs": "differ, but only by RPBE's"}, "clean": {"rev-vdW-DF2": -3.07, "r²SCAN+rVV10": -3.33, "optB88-vdW": -2.98, "RPBE": -1.58}}, "rise_from_the_clean_face_eV": {"rev-vdW-DF2": 0.52, "r²SCAN+rVV10": 0.33, "optB88-vdW": 0.38, "RPBE": 2.04, "range": "1.71 eV, 209% of their mean size (0.19 eV without RPBE)", "signs": "agree"}, "in_rev-vdW-DF2": {"bonded": "Al to 1 Al and 1 Rh; I to 1 Rh; I to 1 Al and 1 Rh", "bonded_on_the_clean_face": "Al to 2 Al and 1 Rh; I to 1 Rh (×3)", "bonds_to_the_slab_Å": {"Al1–Rh(s)": [2.36], "Al1–Al(s)": [3.01], "I3–Rh(s)": [2.84], "I4–Rh(s)": [2.78], "I4–Al(s)": [3.08]}, "own_bonds_Å": {"Al1–I2": 2.63, "Al1–I3": 2.75, "Al1–I4": 2.8}, "bader_charge_e": 0.01, "bader_charges_e": {"Al1": 1.74, "I2": -0.72, "I3": -0.52, "I4": -0.49}, "work_function_eV": {"the_layer_alone": 2.69, "with_it": 3.29}, "wavenumbers_cm-1": "40 42 51 62 80 86 88 101 111 185 225 360", "to_the_nearest_spectators_Å": ["I3–H(l) 3.03", "I2–H(l) 3.10", "I4–C(l) 3.17"], "structure_Å": "Al1 0.00 0.00 1.89; I2 -0.33 -1.02 4.30; I3 2.15 1.63 2.44; I4 -1.66 2.24 2.20; Al(s) -0.09 1.91 -0.43; Rh(s) -0.04 -0.68 -0.37; Rh(s) 2.34 1.11 -0.34; Rh(s) -2.50 2.78 -0.39; H(l) 2.41 4.64 2.60; H(l) -3.20 -2.17 4.07; C(l) -3.76 4.54 2.77"}, "notes": ["Some of the clean face's values are from a cell of another width."], "doubts": ["Some of these results are doubtful; see the notes after them."], "notes_on_the_results": {"doubts": ["On PET-MAD 9 of 56 starts of AlI3* broke up, so it may split where it reaches the slab, as most of those starts put it in a ready hole in the layer. Its state is only the lowest that stayed whole.", "In rev-vdW-DF2 3 of 4 starts of AlI3* on the clean face didn't stay as they were. The lowest of those became AlI2* + I*, 0.26 eV below the given state, which may be short-lived.", "On PET-MAD 93 of 112 starts of AlI3* on the clean face broke up, so it may split as it lands. Its state is only the lowest that stayed whole."]}, "run_times": ["a search for a fragment's layers with the learned potential PET-MAD (247 atoms): 9,233 s on 16 vCPUs (AMD EPYC).", "anneals by molecular dynamics, and relaxations with a learned potential, and not DFT (187 atoms): 127 s on one shared H100.", "relaxations with a learned potential, and not DFT, 2 runs (187 to 191 atoms): 2 to 3 s each on one shared H100.", "rev-vdW-DF2 relaxation of a slab in our DFT code, 9 runs (187 to 191 atoms): 342 to 2,058 s each on 16 vCPUs (AMD EPYC, Intel Xeon).", "rev-vdW-DF2 single point on a slab in our DFT code, with a search for lower electronic states, 5 runs (187 to 191 atoms): 97 to 458 s each on 16 vCPUs (AMD EPYC).", "a search for a fragment's poses with the learned potential PET-MAD (116 atoms): 875 s on 16 vCPUs (AMD EPYC).", "a search for a fragment's poses among spectators with the learned potential PET-MAD, 2 runs (191 atoms): 2,128 to 3,215 s each on 16 vCPUs (AMD EPYC).", "r²SCAN+rVV10 single point on a slab in our DFT code, with a search for lower electronic states, 3 runs (187 to 191 atoms): 220 to 323 s each on 16 vCPUs (AMD EPYC).", "optB88-vdW single point on a slab in our DFT code, with a search for lower electronic states, 3 runs (187 to 191 atoms): 71 to 102 s each on 16 vCPUs (AMD EPYC).", "RPBE single point on a slab in our DFT code, with a search for lower electronic states, 3 runs (187 to 191 atoms): 61 to 99 s each on 16 vCPUs (AMD EPYC).", "rev-vdW-DF2 force constants of an adsorbate by finite differences in our DFT code (191 atoms): 890 s on 16 vCPUs (Intel Xeon).", "rev-vdW-DF2 relaxation with a molecule's height held in our DFT code, with the learned potential PET-MAD choosing the steps, 2 runs (191 atoms): 727 to 728 s each on 16 vCPUs (AMD EPYC)."]}